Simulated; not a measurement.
{"formula": "Cs2ZrBi2", "space_group": "Ibam", "property": "band gap", "method": {"name": "HSE06, without phonons or spin–orbit coupling, but for the values that name the coupling", "program": "dft", "known_error": "In our tests on 27 semiconductors to which it gave under 1 eV, HSE06 missed the measured gap by 0.2 eV on average."}, "notes": ["HSE06's band edges were sought on its k-mesh, at points where the ground state's bands lie at or near their edges, and where its own levels pointed to a narrower gap. So a place that symmetry doesn't fix is usually taken from those bands, and is only rough.", "The change that spin–orbit coupling makes to the gap is from HSE06 made self-consistent with it.", "In our tests on 16 gaps under 4 eV, HSE06 with the coupling was 0.2 eV narrower than measured on average, and it can be 1 eV narrower in an ionic crystal.", "Coordinates of k are in the reciprocal axes of the conventional cell.", "The remaining notes are on the crystal's structure and ground state.", "The ground state's two gaps alone don't show whether spin–orbit coupling has inverted the bands."], "caution": "Some of these results are doubtful; see the notes after them.", "values": {"band_gap_eV": 0.63, "gap_type": "indirect", "valence_top_at": "zone-boundary point k = (0, 1, 0)", "conduction_bottom_at": "near k = (0.56, 0, 0)", "least_direct_gap_eV": 0.73, "least_direct_gap_at": "near k = (0.24, 1, 0)", "band_gap_with_spin_orbit_eV": 0.55, "least_direct_gap_with_spin_orbit_eV": 0.63}, "structure": {"cell": {"a": 8.314, "b": 15.693, "c": 7.432}, "sites": [["Cs", "8j", 0.1517, 0.3493, 0], ["Zr", "4a", 0, 0, 0.25], ["Bi", "8j", 0.1839, 0.1016, 0]], "relaxed_in": "r²SCAN+rVV10", "starting_structure": "a calculated one from the Alexandria database"}, "ground_state": {"method": "r²SCAN+rVV10", "program": "dft", "energy_above_hull_meV_per_atom": 17, "band_gap_eV": 0.43, "band_gap_with_spin_orbit_eV": 0.35, "magnetic_order": "none"}, "notes_on_the_results": {"notes": ["In so narrow a gap the coupling may have inverted the bands, which this calculation doesn't check."]}, "run_times": {"this_property": ["HSE06 single point with band energies (10 atoms, 32 k-points, bands at 5 k-points): 43 s on 32 vCPUs (Intel Xeon).", "HSE06 single point with band energies, 2 runs (10 atoms): 20 s (16 k-points, bands at 5 k-points) and 38 s (3×3×3 k-mesh, bands at 7 k-points) on 16 vCPUs (Intel Xeon).", "HSE06+SOC single point with band energies (10 atoms, 3×3×3 k-mesh, bands at 3 k-points): 3.5 min on 32 vCPUs (Intel Xeon).", "Together these used 2.5 vCPU-hours."]}}